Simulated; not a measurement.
{"formula": "SrPdPt2Ge2", "space_group": "P-3m1", "property": "orbital make-up of the electronic states", "method": {"name": "r²SCAN, with Löwdin's projections of the states", "program": "our DFT code", "known_error": "In our tests on 61 crystals, our DFT code and VASP agreed within 0.05 eV on a centre and 1 point on a share nine times in ten, but another choice of orbitals often changes a share by 10 to 60% of itself, and typically moves a centre by 0.1 eV, or by 0.3 for an early metal's d and 0.7 for a metal's p."}, "notes": ["Our DFT code projects the states on free atoms' orbitals, made orthogonal by Löwdin's method, and our own script averages over energy, so counts and shares are approximate.", "A shell's centre is the mean energy of the middle 80% of its filled states, over all its element's atoms, and its marks are the means around their 10% and 90% points. Its count includes its share of the bonds, so a formally empty shell has one too.", "Energies are from the Fermi level, and states are counted down to −12 eV, or −17 for Ge 4s and Ge 4p. A shell may have gaps between its marks, so its centre is a mean and needn't be a level. Weight in a distant band can pull a mark far out, and the centre too.", "Densities of states are of both spins, and are converged to about 5%, except beside narrow peaks and in dips. Those at the Fermi level are averaged over about 0.1 eV, so beside a steep edge they take in its tail.", "The rest of the states lies in shells that aren't named, such as most elements' outer s, or in no orbital, as between the atoms. Most metals' empty p shells aren't projected on, so their neighbours' counts and shares take in part of that weight.", "The empty d shell of Sr is projected on for the shares, and not for the counts.", "The d shell of Sr is wide enough to take in part of the neighbours' states, so its weight at the Fermi level can be too high.", "These states are calculated without spin–orbit coupling, which would split Pt 5d."], "structure": {"cell": {"a": 4.303, "c": 7.23}, "sites": [["Sr", "1a", 0, 0, 0], ["Pd", "1b", 0, 0, 0.5], ["Pt", "2d", "1/3", "2/3", 0.3189], ["Ge", "2d", "1/3", "2/3", 0.6875]], "relaxed_in": "r²SCAN", "starting_structure": "a calculated one from the Alexandria database"}, "values": {"filled_shells": {"Pd 4d": {"electrons_per_atom": 9.3, "centre_eV": -3.1, "lower_mark_eV": -5.4, "upper_mark_eV": -1.6}, "Pt 5d": {"electrons_per_atom": 9.0, "centre_eV": -3.74, "lower_mark_eV": -5.7, "upper_mark_eV": -2.0}, "Ge 4s": {"electrons_per_atom": 1.5, "centre_eV": -9.17, "lower_mark_eV": -10.9, "upper_mark_eV": -2.8}, "Ge 4p": {"electrons_per_atom": 3.0, "centre_eV": -3.77, "lower_mark_eV": -6.3, "upper_mark_eV": -0.6}}, "states_at_the_fermi_level_per_eV_per_atom": 0.4, "mean_states_per_eV_per_atom_in_ranges_from_the_fermi_level": {"−1.5 to 0 eV": 0.41, "−0.3 to 0 eV": 0.44, "0 to 0.3 eV": 0.34, "0 to 1.5 eV": 0.36}, "shares_at_the_fermi_level_percent": {"Ge 4p": 35, "Pt 5d": 25, "Sr 4d": 14, "Pd 4d": 13, "Ge 4s": 4, "the rest": 10}, "states_at_the_fermi_level_per_eV_per_atom_of_its_element": {"Sr 4d": 0.33, "Pd 4d": 0.31, "Pt 5d": 0.3, "Ge 4s": 0.047, "Ge 4p": 0.42}}, "ground_state": {"method": "r²SCAN", "program": "our DFT code", "energy_above_hull_meV_per_atom": 11, "magnetic_order": "none"}, "notes_on_the_results": {"notes": ["Within 1.5 eV of the Fermi level the density of states, per eV and atom and averaged over about 0.1 eV, is highest (0.51) at −1.15 eV. Within 1.5 eV of the Fermi level it is lowest (0.30) at +0.25 eV."]}, "run_times": {"this_property": ["Our DFT code, r²SCAN single point with density of states, 2 runs (6 atoms, 500 k-points, 2,916-point k-mesh for the density of states): 12 s each on 16 vCPUs (AMD EPYC).", "Of these, the runs added for the analysis of the shells (methods run: r²SCAN) used 3.2 vCPU-minutes.", "Of these, the runs added for the analysis of the Fermi level (methods run: r²SCAN) used 3.2 vCPU-minutes.", "A calculation may also rest on runs that weren't added for it."]}}